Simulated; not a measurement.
{"formula": "La3CuGeSe7", "space_group": "P6_3", "property": "point defect", "of": {"defect": "interstitial H"}, "method": {"name": "r²SCAN+rVV10 supercell at one k-point, searched from several starting structures in PBEsol, corrected for its size, and set against HSE06's band edges", "program": "VASP 6.6.1, with our DFT code for the band edges and the permittivity, and pydefect 0.10.1 for the correction", "known_error": "Hydrogen's levels were 0.07 eV from measured ones on average in eight semiconductors; formation energies were 0.5 eV off for Schottky and Frenkel pairs, nearly all in halides, and a like calculation of neutral oxygen vacancies was 0.8 eV off."}, "notes": ["Charges from +1 to −1 were calculated, in a supercell of 48 atoms whose images lie 10.7 Å apart. There, at one mean-value k-point, away from Γ, VASP relaxed twelve defect structures with PBEsol, and then, with r²SCAN+rVV10, the best at each charge that the defect held. A relaxation stops, often at its first step in the second functional, once it is predicted to gain under 4 meV more in the first or 8 meV in the second, and that gain is counted. One that runs out of steps may have up to 50 meV left. The size correction (after Kumagai and Oba) uses a static permittivity of 15.0 to 16.9 by axis.", "H₂ is taken as no richer than at 1000 K and 1 bar, and all else is at 0 K.", "Only its likeliest places were calculated, so a lower one may have been missed. Only the nearest neighbours are listed, so longer bonds may be left out.", "The remaining notes are on the crystal's structure and ground state.", "r²SCAN+rVV10 puts Cu's and Ag's filled d levels too high, so such a compound's gap is typically 0.6 to 1.1 eV too narrow, and can close."], "caution": "Some of these results are doubtful; see the notes after them.", "values": {"host_band_gap_eV": 2.15, "stable_charges": [1, -1], "further_charges_may_be_stable": true, "transition_levels": [{"charges": "+1/-1", "above_valence_band_eV": 1.04, "below_conduction_band_eV": 1.1}], "formation_energy_with_fermi_level_at_valence_band_top_eV": {"+1": 0.81, "-1": 2.89}, "formation_energy_with_fermi_level_in_mid_gap_eV": 1.82, "growth_for_these_energies": {"favours_the_defect": "most", "chemical_potentials_from_elements_at_0_K_eV": {"H": -0.71}, "in_equilibrium_with": ["H₂ gas at 1000 K and 1 bar"]}}, "structure": {"cell": {"a": 10.718, "c": 6.154}, "sites": [["La", "6c", 0.1306, 0.3562, 0], ["Cu", "2a", 0, 0, 0.0274], ["Ge", "2b", "1/3", "2/3", 0.4147], ["Se", "2b", "1/3", "2/3", 0.7924], ["Se", "6c", 0.0926, 0.2524, 0.5165], ["Se", "6c", 0.1006, 0.5797, 0.2644]], "relaxed_in": "r²SCAN+rVV10", "starting_structure": "a measured one from the Crystallography Open Database"}, "ground_state": {"method": "r²SCAN+rVV10", "program": "our DFT code", "energy_above_hull_meV_per_atom": 0, "magnetic_order": "none"}, "notes_on_the_results": {"notes": ["Aligned by the mean electrostatic potential, HSE06's valence-band top lies 0.34 eV below r²SCAN+rVV10's, and its conduction-band bottom 0.27 eV above r²SCAN+rVV10's, whose gap is 1.54 eV with the supercell's settings. Unless it is said below, a deep level stays put while those edges move, so its depth changes by that edge's shift.", "The level (+1/−1) is where those two charges cross, but the charge 0 may be stable between them, since the search for a trapped hole found only one that has at most a quarter of its orbital on any one atom, and whose depth this method can't give. Such a carrier can still be a small polaron that one atom shares with its neighbours. By r²SCAN or r²SCAN+rVV10, with the self-interaction taken out, most that we examined had over two thirds of their orbital on seven atoms. The charge of +1 may not be stable at all, since the state at a charge of 0 may lie lower.", "At a charge of +1, it has 1 Se at 1.59 Å. At a charge of −1, it has 2 La at 2.20 Å.", "Much of the conduction-band bottom lies on La, whose 4f levels r²SCAN+rVV10 misplaces, so the defect's levels are less sure than usual.", "These further numbers aren't settled. A state at a charge of 0 isn't counted, since a carrier might trap itself more deeply. If it is counted, then by r²SCAN+rVV10's own states, at +1, 0 and −1, the metastable (0/−1) lies 0.56 eV above the valence-band top. At a charge of 0 the search for a trapped hole found one that is bound by 0.53 eV, but only 24% of it lies on its leading atom. The distortion that traps the hole costs 0.64 eV, so that its light would peak at 0.98 eV."]}, "run_times": {"this_property": ["Our DFT code, r²SCAN single point (24 atoms, 36 k-points): 44 s on 4 vCPUs (AMD EPYC).", "Our DFT code, r²SCAN single point (24 atoms, 96 k-points): 24 s on 16 vCPUs (AMD EPYC).", "Our DFT code, r²SCAN single point with band energies, 2 runs (24 atoms, 36 k-points): 26 s (bands at 18 k-points) and 40 s (bands at 38 k-points) on 16 vCPUs (AMD EPYC).", "Our DFT code, HSE06 single point with band energies (24 atoms, 36 k-points, bands at 4 k-points): 9.7 min on 32 vCPUs (AMD EPYC).", "Our DFT code, r²SCAN single point with band energies (24 atoms, 45 k-points, bands at 4 k-points): 46 s on 4 vCPUs (AMD EPYC).", "Our DFT code, r²SCAN DFPT Γ-point phonons, permittivity and Born charges with their ground state (24 atoms, 45 k-points, further k-points of its own for the field's response): 3.2 min on 16 vCPUs (AMD EPYC).", "pydefect, finite-size charge corrections, 21 runs: 2 to 3 s each on 4 vCPUs (AMD EPYC), summing to 45 s.", "Its runs, timed or not, include those on the perfect crystal, and any on an element, but not those behind its hull of competing phases."]}}